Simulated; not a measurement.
{"formula": "NbCoSb", "space_group": "F-43m", "property": "vacancy", "of": {"defect": "Co vacancy", "charge": 0}, "method": {"name": "r²SCAN supercell, relaxed in a fixed cell", "program": "dft", "known_error": "In 25 pure metals the vacancy's energy was 0.3 eV from the measured one on average and up to 1.1 eV off; no alloy or metallic compound was checked, and of magnetic compounds only two oxides, whose O vacancies were 0.3 and 0.9 eV too high."}, "notes": ["The values leave out spin–orbit coupling.", "The remaining notes are on the crystal's structure and ground state.", "r²SCAN puts the magnetic metals Cr, Fe and Co too low in energy beside many of their compounds, so one that has been made can seem unstable, most of all where that element is among its competing phases.", "r²SCAN can give a metal moments that are too large, or that the real one lacks, and can choose the wrong order."], "structure": {"cell": {"a": 5.947}, "sites": [["Nb", "4a", 0, 0, 0], ["Co", "4c", 0.25, 0.25, 0.25], ["Sb", "4b", 0.5, 0.5, 0.5]], "relaxed_in": "r²SCAN", "starting_structure": "a calculated one from the Materials Project"}, "values": {"formation_energy_with_its_atom_put_in_its_element_eV": null, "element_as": null, "change_of_net_moment_muB": null}, "ground_state": {"method": "r²SCAN", "program": "dft", "energy_above_hull_meV_per_atom": 159, "magnetic_order": "ferromagnetic"}, "notes_on_the_results": {"notes": ["Its energy isn't settled. It changes the moments of atoms over 5.9 Å away by up to 0.6 μB, so the supercell has left the crystal's magnetic state. In a supercell of 48 atoms that repeats every 10.3 Å, the calculation gave −1.12 eV for the vacancy, against ferromagnetic fcc Co (space group Fm-3m, lower in r²SCAN than its usual form). The vacancy is set against the supercell relaxed without it, which lies 0.03 eV under the undistorted crystal. The cell's net moment changed by −13.09 μB. A lone vacancy's energy in this crystal may be very different, so nothing here counts as a value. A learned potential (PET-OMat) gave DFT its first guess."]}, "run_times": {"this_property": ["The learned potential PET-OMat, relaxations of a supercell with a vacancy (47 atoms, 1 defect position): 49 s on 16 vCPUs (AMD EPYC).", "r²SCAN relaxation in a fixed cell, 5 runs (3×3×3 k-mesh, spin-polarised): from 34 s (47 atoms, 6 steps) to 3.3 min (47 atoms, 7 steps) on 16 vCPUs, summing to 7.8 min.", "r²SCAN single point, 2 runs (3 atoms, spin-polarised): 4 s (432 k-points) and 9 s (3,456 k-points) on 4 vCPUs (AMD EPYC 9R45).", "r²SCAN single point, 4 runs (spin-polarised): from 33 s (47 atoms, 3×3×3 k-mesh) to 5.9 min (47 atoms, 6×6×6 k-mesh) on 16 vCPUs, summing to 9.9 min.", "Together these used 4.9 vCPU-hours.", "Its runs, timed or not, include those on the perfect crystal, but not any shared ones behind its element's energy."]}}